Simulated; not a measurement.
{"material": "P4/mmm TaRu(111) on I4/m Zr₅Te₄(110)", "family": "joints between two conductors", "design": {"substrate": "Zr5Te4", "film": "TaRu", "fit": 1}, "method": "One abrupt interface between two stoichiometric slabs in vacuum, at 0 K, with the film strained to the substrate. Indices are on the axes of each space group's standard setting. Each crystal was relaxed beforehand in r²SCAN+rVV10 in VASP. The learned potential PET-MAD ranked its faces and endings, and with D3 chose the arrangement, and but for magnetic metals and some other magnets set the film's thinning and inner displacements and each slab's far face, which DFT holds as they are. r²SCAN+rVV10 in our DFT code (PAW, 480 eV, dipole correction) relaxed up to 6 Å on each side of the interface, and the same atoms of each slab alone, for up to three pairs of endings. The values are those of the pair with the highest work of separation less the cost of its two cuts, which is the potential's less what the bare slabs gain in DFT.", "check_against_measurements": {"summary": "The works were compared with published values for 30 pairs. The 6 pairs of solid elements, whose values rest on estimated surface energies, were 0.27 J/m² off (root mean square), but the 24 of a metal on a carbide, nitride or boride, mostly measured as liquid drops and then raised by 28% (the median by which the solid metals' calculated surface energies exceed their liquids' measured surface tensions), were 1.3 J/m² too high on average, and their differences hardly beat predicting none (1.15 against 1.26 J/m²). The work functions of 41 faces, nearly all of elements, were 0.31 eV off, and 0.11 eV too low on average. Works between other compounds, and the distance, are unchecked. About a fifth of the library was added after this comparison: most of its magnets, ordered alloys and semimetals, every crystal of over 24 atoms, and those with Pr, Nd or a noble gas.", "properties": {"work of separation": {"bar": "missed, with an error in a change of 1.18 J/m², against a bar of 0.45 and 1.44 for predicting no change", "least_change_taken_as_resolved": "1.45 J/m²"}, "contact potential": {"bar": "missed, with an error in a change of 0.41 eV, against a bar of 0.30 and 0.82 for predicting no change", "least_change_taken_as_resolved": "0.45 eV"}}}, "warnings": ["Nothing tests how far the two crystals would react in time, or whether this interface could be grown. Other faces, endings or oxygen contents can give very different values."], "substrate": {"formula": "Zr5Te4", "space_group": "I4/m", "lattice_lengths_A": [10.804, 10.804, 3.87], "face": "(110)", "cells_in_the_ending": 1, "outer_planes_before_relaxing": "ZrTe, Te at 0.8 Å, Zr at 2.1 Å, Zr at 2.5 Å", "on_the_relaxed_bare_face": "each element's outermost atom lies at a depth of 0.0 Å for Te and 0.3 Å for Zr", "bare_work_function_eV": 3.59}, "film": {"formula": "TaRu", "space_group": "P4/mmm", "lattice_lengths_A": [3.042, 3.042, 3.378], "face": "(111)", "cells_in_the_ending": 1, "outer_planes_before_relaxing": "Ru, Ta at 0.9 Å, Ru at 1.8 Å, Ta at 2.7 Å", "on_the_relaxed_bare_face": "each element's outermost atom lies at a depth of 0.0 Å for Ru and 0.6 Å for Ta", "note": "The lattice lengths are the unstrained crystal's, and the bare levels the strained film's.", "bare_work_function_eV": 4.52}, "fit": "5 cells of TaRu(111) on 3 of Zr₅Te₄(110), with [2-1-1] along [1-1-1], in 88.7 Å² and 124 atoms; the film is strained by +4.3% and −1.2% in the plane and −1.3% along its normal", "values": {"work_of_separation_J_per_m2": 2.47, "shortest_distance_across_A": 2.53, "contact_potential_eV": 0.92}, "standard_errors": {}, "definitions": {"work_of_separation_J_per_m2": "The energy to part the interface into two relaxed slabs, with the film still strained.", "shortest_distance_across_A": "The shortest distance between an atom of the substrate and one of the film.", "contact_potential_eV": "The film's work function less the substrate's, on the bare faces that join."}, "search": ["the learned potential PET-MAD, with D3's dispersion, relaxed 32 placings of 2 pairs of endings, and has a work of separation of 2.53 J/m² for this one", "Zr₅Te₄ ends, before relaxing and in one cell of its face, in ZrTe, Te at 0.8 Å, Zr at 2.1 Å, Zr at 2.5 Å", "TaRu ends, before relaxing and in one cell of its face, in Ru, Ta at 0.9 Å, Ru at 1.8 Å, Ta at 2.7 Å"], "other_endings": ["in the same DFT with TaRu ending in Ta, Ru at 0.9 Å, Ta at 1.8 Å, Ru at 2.7 Å, which ranks 0.49 J/m² behind: contact potential −0.22 eV and work of separation 1.97 J/m², with a bare work function of 3.37 eV for TaRu and Ta–Te nearest across (its joined cell's furthest atom, of Ta, moved 0.53 Å)"], "bonding": "shortest distance across 2.53 Å (Ru–Zr, the film's atom first); contacts within 1.17 times their covalent radii and 0.7 Å of both atoms' shortest: Ru–Zr 6.8 per nm² at 2.53–3.12 Å, Ru–Te 9.0 per nm² at 2.61–3.22 Å, Ta–Te 5.6 per nm² at 2.80–3.49 Å, Ta–Zr 5.6 per nm² at 3.05–3.44 Å", "structure": {"cell_A": [[-1.935, 7.64, 0.0], [-11.609, 0.0, 0.0], [0.0, 0.0, 40.32]], "symbols": "Te Zr Te Zr Zr Zr Te Zr Te Te Zr Te Zr Zr Zr Te Zr Te Te Zr Te Zr Zr Zr Te Zr Te Te Zr Te Zr Zr Zr Te Zr Te Te Zr Te Zr Zr Zr Te Zr Te Te Zr Te Zr Zr Zr Te Zr Te Ta Ru Ta Ru Ta Ru Ta Ru Ta Ru Ta Ru Ta Ru Ta Ru Ta Ru Ta Ru Ta Ru Ta Ru Ta Ru Ta Ru Ta Ru Ta Ru Ta Ru Ta Ru Ta Ru Ta Ru Ta Ru Ta Ru Ta Ru Ta Ru Ta Ru Ta Ru Ta Ru Ta Ru Ta Ru Ta Ru Ta Ru Ta Ru Ta Ru Ta Ru Ta Ru", "substrate_atoms": 54, "positions_from_the_learned_potential_A": [[-3.87, 1.68, 7.29], [-3.87, 7.19, 7.65], [-5.81, 5.06, 8.07], [-5.8, 2.44, 9.38], [-9.67, 7.63, 9.9], [-3.87, 5.18, 10.3], [-3.87, 2.54, 11.6], [-5.8, 0.45, 12.31], [-5.8, 5.88, 12.39], [-5.8, 1.76, 14.94], [-5.8, 7.19, 15.02], [-3.88, 5.1, 15.62], [-3.96, 2.47, 17.04], [-7.75, 7.63, 17.5], [-5.72, 5.12, 17.85], [-5.87, 2.5, 19.31], [-3.87, 0.61, 20.31], [-3.75, 6.0, 19.86], [-11.61, 1.68, 7.29], [-11.61, 7.19, 7.65], [-1.94, 5.06, 8.07], [-1.93, 2.44, 9.38], [-5.8, 7.63, 9.9], [-11.61, 5.18, 10.3], [-11.61, 2.54, 11.6], [-1.93, 0.45, 12.31], [-1.93, 5.88, 12.39], [-1.93, 1.76, 14.94], [-1.93, 7.19, 15.02], [-11.57, 5.08, 15.7], [-11.54, 2.45, 17.08], [-2.0, 0.05, 17.44], [-1.97, 5.23, 17.78], [-2.02, 2.68, 19.14], [-11.65, 0.67, 19.91], [-11.72, 5.7, 19.97], [-7.74, 1.68, 7.29], [-7.74, 7.19, 7.65], [-9.67, 5.06, 8.07], [-9.67, 2.44, 9.38], [-1.94, 7.63, 9.9], [-7.74, 5.18, 10.3], [-7.74, 2.54, 11.6], [-9.67, 0.45, 12.31], [-9.67, 5.88, 12.39], [-9.67, 1.76, 14.94], [-9.67, 7.19, 15.02], [-7.73, 5.09, 15.72], [-7.75, 2.41, 17.08], [-11.6, 7.63, 17.49], [-9.64, 5.15, 17.91], [-9.56, 2.6, 19.41], [-7.83, 0.23, 20.12], [-7.56, 5.8, 19.87], [-8.13, 5.83, 33.03], [-6.85, 0.71, 32.26], [-4.39, 0.21, 31.65], [-8.12, 5.81, 30.54], [-6.78, 0.77, 29.69], [-4.33, 0.26, 28.86], [-7.99, 5.99, 27.89], [-6.64, 0.96, 26.99], [-4.13, 0.57, 26.18], [-7.76, 6.37, 25.17], [-6.53, 1.32, 24.33], [-4.01, 0.66, 23.49], [-7.8, 6.49, 22.54], [-6.37, 1.45, 21.85], [-9.29, 1.25, 33.03], [-9.95, 3.77, 32.26], [-7.48, 3.27, 31.65], [-9.28, 1.22, 30.54], [-9.88, 3.83, 29.69], [-7.43, 3.31, 28.86], [-9.15, 1.4, 27.89], [-9.74, 4.02, 26.99], [-7.29, 3.69, 26.11], [-8.95, 1.81, 25.13], [-9.71, 4.4, 24.19], [-7.19, 3.86, 23.45], [-9.13, 1.98, 22.4], [-9.52, 4.72, 21.57], [-3.87, 7.36, 33.03], [-2.59, 2.24, 32.26], [-11.74, 1.74, 31.65], [-3.87, 7.33, 30.54], [-2.53, 2.3, 29.69], [-11.69, 1.79, 28.86], [-3.74, 7.51, 27.89], [-2.38, 2.49, 26.99], [-11.41, 1.94, 26.16], [-1.61, 0.01, 25.2], [-2.29, 2.54, 24.31], [-11.46, 1.98, 23.59], [-3.44, 7.63, 22.49], [-2.2, 2.42, 21.8], [-12.38, 4.31, 33.03], [-13.04, 6.82, 32.26], [-10.58, 6.32, 31.65], [-12.38, 4.28, 30.54], [-12.98, 6.88, 29.69], [-10.53, 6.37, 28.86], [-12.25, 4.46, 27.89], [-12.83, 7.07, 26.99], [-10.28, 6.65, 26.09], [-12.18, 4.41, 25.28], [-12.55, 7.03, 24.38], [-10.09, 7.13, 23.43], [-11.99, 4.36, 22.5], [-12.53, 7.26, 21.97], [-5.03, 2.78, 33.03], [-5.69, 5.29, 32.26], [-3.23, 4.79, 31.65], [-5.03, 2.75, 30.54], [-5.62, 5.35, 29.69], [-3.17, 4.84, 28.86], [-4.9, 2.93, 27.89], [-5.48, 5.54, 26.99], [-2.98, 5.1, 26.16], [-4.71, 3.23, 25.12], [-5.35, 5.72, 24.32], [-2.84, 5.09, 23.47], [-4.64, 3.24, 22.38], [-5.38, 5.74, 21.87]], "relaxed_positions_A": [[-3.87, 1.68, 7.29], [-3.87, 7.19, 7.65], [-5.81, 5.06, 8.07], [-5.8, 2.44, 9.38], [-9.67, 7.63, 9.9], [-3.87, 5.18, 10.3], [-3.87, 2.54, 11.6], [-5.8, 0.45, 12.31], [-5.8, 5.88, 12.39], [-5.8, 1.76, 14.94], [-5.8, 7.19, 15.02], [-3.88, 5.1, 15.66], [-3.94, 2.48, 17.06], [-7.72, 7.61, 17.51], [-5.76, 5.12, 17.86], [-5.86, 2.47, 19.31], [-3.88, 0.6, 20.41], [-3.76, 6.04, 19.88], [-11.61, 1.68, 7.29], [-11.61, 7.19, 7.65], [-1.94, 5.06, 8.07], [-1.93, 2.44, 9.38], [-5.8, 7.63, 9.9], [-11.61, 5.18, 10.3], [-11.61, 2.54, 11.6], [-1.93, 0.45, 12.31], [-1.93, 5.88, 12.39], [-1.93, 1.76, 14.94], [-1.93, 7.19, 15.02], [-11.58, 5.09, 15.68], [-11.57, 2.47, 17.1], [-1.98, 0.07, 17.46], [-1.94, 5.2, 17.81], [-2.02, 2.67, 19.19], [-11.65, 0.72, 20.04], [-11.7, 5.7, 20.01], [-7.74, 1.68, 7.29], [-7.74, 7.19, 7.65], [-9.67, 5.06, 8.07], [-9.67, 2.44, 9.38], [-1.94, 7.63, 9.9], [-7.74, 5.18, 10.3], [-7.74, 2.54, 11.6], [-9.67, 0.45, 12.31], [-9.67, 5.88, 12.39], [-9.67, 1.76, 14.94], [-9.67, 7.19, 15.02], [-7.73, 5.08, 15.71], [-7.74, 2.43, 17.08], [-11.61, 7.62, 17.51], [-9.66, 5.13, 17.88], [-9.58, 2.57, 19.35], [-7.83, 0.26, 20.15], [-7.64, 5.79, 19.9], [-8.11, 5.78, 33.11], [-6.83, 0.66, 32.34], [-4.37, 0.16, 31.73], [-8.11, 5.75, 30.62], [-6.77, 0.72, 29.78], [-4.32, 0.21, 28.94], [-7.97, 5.94, 27.97], [-6.62, 0.91, 27.08], [-4.07, 0.55, 26.23], [-7.71, 6.38, 25.23], [-6.46, 1.29, 24.44], [-3.98, 0.67, 23.53], [-7.76, 6.45, 22.61], [-6.35, 1.43, 21.92], [-9.27, 1.2, 33.11], [-9.93, 3.72, 32.34], [-7.47, 3.22, 31.73], [-9.27, 1.17, 30.62], [-9.86, 3.78, 29.78], [-7.41, 3.26, 28.94], [-9.14, 1.35, 27.97], [-9.72, 3.97, 27.08], [-7.24, 3.67, 26.17], [-8.89, 1.79, 25.18], [-9.61, 4.39, 24.35], [-7.1, 3.83, 23.51], [-9.0, 1.96, 22.51], [-9.5, 4.63, 21.81], [-3.85, 7.31, 33.11], [-2.58, 2.19, 32.34], [-11.72, 1.69, 31.73], [-3.85, 7.28, 30.62], [-2.51, 2.25, 29.78], [-11.67, 1.74, 28.94], [-3.72, 7.46, 27.97], [-2.37, 2.44, 27.08], [-11.37, 1.94, 26.19], [-1.56, 0.05, 25.27], [-2.22, 2.54, 24.39], [-11.38, 2.03, 23.57], [-3.42, 7.6, 22.62], [-2.18, 2.36, 21.86], [-12.37, 4.26, 33.11], [-13.02, 6.77, 32.34], [-10.56, 6.27, 31.73], [-12.36, 4.23, 30.62], [-12.96, 6.83, 29.78], [-10.51, 6.32, 28.94], [-12.23, 4.41, 27.97], [-12.82, 7.02, 27.08], [-10.26, 6.63, 26.16], [-12.14, 4.43, 25.33], [-12.54, 7.11, 24.5], [-10.05, 7.13, 23.5], [-11.99, 4.52, 22.66], [-12.48, 7.29, 22.05], [-5.01, 2.73, 33.11], [-5.67, 5.24, 32.34], [-3.21, 4.74, 31.73], [-5.01, 2.7, 30.62], [-5.61, 5.3, 29.78], [-3.16, 4.79, 28.94], [-4.88, 2.88, 27.97], [-5.46, 5.49, 27.08], [-2.95, 5.08, 26.2], [-4.65, 3.22, 25.2], [-5.31, 5.73, 24.43], [-2.83, 5.09, 23.54], [-4.6, 3.22, 22.48], [-5.33, 5.7, 21.93]], "largest_force_eV_per_A": 0.043}, "run_times": ["structure search with the learned potential PET-MAD and D3 (124 atoms): 191 s on 16 vCPUs (AMD EPYC).", "r²SCAN+rVV10 relaxation of a slab in our DFT code, 5 runs (54 to 124 atoms): 60 to 519 s each on 16 vCPUs (AMD EPYC, Intel Xeon).", "r²SCAN+rVV10 single point of a slab in our DFT code, 5 runs (54 to 124 atoms): 59 to 510 s each on 16 vCPUs (Intel Xeon)."]}